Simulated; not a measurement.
{"material": "amorphous Al₀.₅Si₀.₅O₁.₂₇N₀.₃₂ on monolayer MoSe₂", "family": "amorphous insulators on monolayer channels", "design": {"channel": "MoSe2", "host": "Si", "guest": "Al", "share": 0.5, "nitrogen": 0.2}, "what": "one periodic stack of amorphous Al₀.₅Si₀.₅O₁.₂₇N₀.₃₂ and monolayer MoSe₂, with two interfaces", "formula": "Al28Mo12H8N18O75Se24Si28", "method": "A stack is periodic, with one perfect trigonal prismatic sheet of 12 formula units between the two faces of a film of the insulator. The film was melted and quenched alone by the learned potential PET-MAD, with every mass set to 25 u, and four hydrogens on each face, which extra anions balance (two H₂O in an oxide). Restraints kept it within 21 Å, the anions apart, and each hydrogen on an anion near its face. That potential, with D3's dispersion, laid the sheet on the film and set the stack's height. Then r²SCAN+rVV10 relaxed its atoms for up to about eight steps at Γ, and r²SCAN at one other k-point lined up the sheet and the film's middle by the potentials at their atoms. The insulator's edges are medians over 6 cells of the glass alone, which PET-MAD quenched and r²SCAN relaxed. They are from PBE0 with 1/ε∞ of exact exchange, in one snapshot of PET-MAD's zero-point and 300 K vibrations. The sheet is cut from the 2H crystal, as r²SCAN+rVV10 relaxes that. Its edges are the free sheet's in HSE06, each moved as spin–orbit coupling moves r²SCAN's. The code is our DFT code, but for the crystal, the spin–orbit shifts and the glass's ε∞, which are VASP's.", "check_against_measurements": {"summary": "This method failed its check, against 20 barriers for holes by photoemission on MoS₂ and WS₂ of one or more layers. A change of insulator was 1.31 eV off (root mean square), where 0.5 was allowed and predicting no change gives 1.28. The values were 1.0 eV off, and the worst, one each of TiO₂ and ZnO, 2.5 eV. Three changes of channel on silica were 0.95 eV off, against 0.57. Six conduction edges by internal photoemission were from 0.4 eV too low to 1.4 eV too high. These figures are from before hydrogen was tethered to the anions in the melt. The channel's gap, which the barrier for electrons subtracts, is unchecked, as are the density, the permittivity and the bonds.", "properties": {}}, "caveats": ["The barriers rest on the dipoles of the film's faces, which the potential and the assumed amount of hydrogen set, and the standard errors leave that out. The potential feels no long-range field, and nothing keeps a film unpolarised. So a stack's barriers are for the film's middle, between faces whose own can differ by 2 eV. An insulator that is grown on a sheet may meet it quite differently, and its screening of the sheet's gap isn't included.", "A stack has a gap if r²SCAN gives it over 0.3 eV at its one k-point. The others are averaged in, and the mean is unsound if they are the majority.", "By our own rule, a cell is partly crystallised if its cations' strongest Bragg peak is over half a perfect crystal's. Glassy ones have 0.15 to 0.4 of it, and some lie between.", "The hybrid's gaps of these glasses can miss those of real films by about 2 eV either way. Silica's is 9.9 eV against a measured 8.9 (Afanas'ev and Stesmans, 2000).", "The quick quench leaves defects in some films, such as molecules of water, or silicon with under four anions."], "this_stack": {"electron_barrier_ev": 3.62, "hole_barrier_ev": 1.471, "r2scan_gap_at_one_k_point_ev": 0.452}, "mean_of_all_stacks": {"electron_barrier_ev": 1.979, "hole_barrier_ev": 3.114, "percent_with_a_gap": 93.75}, "partly_crystallised": false, "strongest_bragg_peak_of_the_cations": 0.212, "closest_pair_across_without_hydrogen": {"atoms": "Se–O", "angstrom": 2.97}, "hydrogens_on_no_anion": 0, "oxygens_with_two_or_more_hydrogens": 0, "silicons_with_under_four_anions": 0, "quench_ps": 14.4, "structure_from_learned_potential": {"lattice_angstrom": [[11.46, 0.0, 0.0], [-5.73, 9.924, 0.0], [0.0, 0.0, 26.41]], "sites_fractional": [["Mo", 0.1445, 0.6347, 0.055], ["Se", 0.8108, 0.3018, 0.9917], ["Se", 0.8112, 0.3001, 0.1173], ["Mo", 0.3118, 0.9678, 0.0556], ["Se", 0.9772, 0.6344, 0.9927], ["Se", 0.9774, 0.6331, 0.1183], ["Mo", 0.1446, 0.1356, 0.0556], ["Se", 0.8113, 0.7996, 0.9919], ["Se", 0.8077, 0.7995, 0.1172], ["Mo", 0.3116, 0.4686, 0.0548], ["Se", 0.9788, 0.1344, 0.9917], ["Se", 0.9766, 0.1358, 0.1166], ["Mo", 0.4776, 0.8008, 0.0541], ["Se", 0.1451, 0.4689, 0.9922], ["Se", 0.1441, 0.4674, 0.1173], ["Mo", 0.4783, 0.301, 0.0551], ["Se", 0.1411, 0.9644, 0.9949], ["Se", 0.1435, 0.9677, 0.1183], ["Mo", 0.6435, 0.6332, 0.0544], ["Se", 0.3118, 0.3017, 0.9928], ["Se", 0.3118, 0.3027, 0.1178], ["Mo", 0.8111, 0.9673, 0.0541], ["Se", 0.4777, 0.6343, 0.9914], ["Se", 0.478, 0.635, 0.1171], ["Mo", 0.6444, 0.1347, 0.0544], ["Se", 0.3103, 0.8019, 0.9921], ["Se", 0.3128, 0.8013, 0.1171], ["Mo", 0.811, 0.467, 0.0552], ["Se", 0.4768, 0.1341, 0.9923], ["Se", 0.4787, 0.1346, 0.1179], ["Mo", 0.9753, 0.7984, 0.0561], ["Se", 0.6452, 0.4669, 0.992], ["Se", 0.6442, 0.4677, 0.1174], ["Mo", 0.9777, 0.3018, 0.0542], ["Se", 0.6445, 0.9678, 0.9914], ["Se", 0.6443, 0.967, 0.116], ["O", 0.2874, 0.9007, 0.4783], ["N", 0.7103, 0.9752, 0.6747], ["Si", 0.2798, 0.1227, 0.7656], ["O", 0.1334, 0.0155, 0.4722], ["O", 0.9243, 0.9686, 0.2135], ["Al", 0.6551, 0.1484, 0.2626], ["O", 0.082, 0.4619, 0.5441], ["Si", 0.3395, 0.4337, 0.4242], ["O", 0.3979, 0.8513, 0.7312], ["Al", 0.2426, 0.3102, 0.5304], ["O", 0.8475, 0.5619, 0.7089], ["Al", 0.9806, 0.7112, 0.7332], ["Si", 0.3073, 0.9891, 0.3616], ["N", 0.8915, 0.4127, 0.7783], ["Si", 0.838, 0.9928, 0.2578], ["O", 0.6673, 0.0441, 0.7611], ["O", 0.0907, 0.1126, 0.3842], ["Si", 0.9109, 0.1126, 0.5204], ["Si", 0.7858, 0.9429, 0.6218], ["O", 0.2561, 0.881, 0.3144], ["O", 0.0756, 0.566, 0.6341], ["O", 0.7404, 0.8204, 0.2737], ["O", 0.1403, 0.5924, 0.3135], ["N", 0.761, 0.7742, 0.6258], ["Al", 0.2107, 0.5517, 0.8189], ["O", 0.515, 0.7486, 0.5274], ["Al", 0.1122, 0.7271, 0.6387], ["O", 0.0297, 0.3158, 0.6328], ["Al", 0.9298, 0.381, 0.5128], ["Al", 0.7789, 0.6081, 0.8274], ["O", 0.6878, 0.7035, 0.8228], ["O", 0.0576, 0.5489, 0.4049], ["O", 0.5184, 0.5105, 0.6326], ["Si", 0.6358, 0.0442, 0.8259], ["O", 0.015, 0.7928, 0.6181], ["O", 0.2721, 0.0858, 0.2489], ["Si", 0.6573, 0.6108, 0.602], ["Si", 0.0274, 0.4333, 0.6016], ["Al", 0.6791, 0.3323, 0.4687], ["Si", 0.8037, 0.0468, 0.7291], ["O", 0.4507, 0.5567, 0.4587], ["Si", 0.2683, 0.3723, 0.7475], ["O", 0.6735, 0.2858, 0.7153], ["Si", 0.4725, 0.5931, 0.5206], ["N", 0.4019, 0.2047, 0.8063], ["O", 0.1985, 0.7957, 0.2314], ["O", 0.7, 0.9623, 0.8515], ["O", 0.5867, 0.8536, 0.3398], ["Al", 0.3695, 0.804, 0.7979], ["O", 0.3793, 0.2781, 0.5218], ["O", 0.4665, 0.6157, 0.2948], ["Al", 0.1116, 0.7208, 0.2941], ["O", 0.9449, 0.7015, 0.7984], ["N", 0.1622, 0.4115, 0.7775], ["O", 0.3955, 0.6587, 0.8204], ["O", 0.6518, 0.2889, 0.2389], ["N", 0.4751, 0.053, 0.6748], ["O", 0.5322, 0.9329, 0.585], ["N", 0.8559, 0.45, 0.4716], ["O", 0.8554, 0.5303, 0.8676], ["Al", 0.5397, 0.9742, 0.3344], ["O", 0.6141, 0.3514, 0.4112], ["Al", 0.5082, 0.5923, 0.8245], ["O", 0.0295, 0.7322, 0.4594], ["O", 0.649, 0.1556, 0.3325], ["Si", 0.6042, 0.9098, 0.5367], ["O", 0.3356, 0.4837, 0.5456], ["O", 0.6966, 0.1975, 0.8459], ["O", 0.4372, 0.977, 0.3877], ["Si", 0.1167, 0.4923, 0.3611], ["Al", 0.6643, 0.5111, 0.377], ["Al", 0.9923, 0.3475, 0.7547], ["O", 0.651, 0.4036, 0.3228], ["O", 0.9346, 0.0784, 0.3019], ["O", 0.7518, 0.5394, 0.6019], ["N", 0.4353, 0.2828, 0.691], ["Al", 0.0143, 0.9924, 0.7474], ["N", 0.7388, 0.0567, 0.2397], ["O", 0.5822, 0.9687, 0.4838], ["Al", 0.0816, 0.9297, 0.8597], ["N", 0.0641, 0.1882, 0.548], ["Si", 0.6267, 0.4064, 0.2614], ["O", 0.921, 0.9003, 0.8679], ["O", 0.85, 0.2105, 0.5059], ["O", 0.1305, 0.0016, 0.7954], ["Si", 0.3289, 0.2075, 0.2904], ["O", 0.718, 0.5597, 0.2441], ["Si", 0.5398, 0.2284, 0.6783], ["Al", 0.4541, 0.9885, 0.4612], ["O", 0.4848, 0.9987, 0.2688], ["O", 0.2826, 0.8594, 0.6356], ["Si", 0.5026, 0.3685, 0.808], ["O", 0.1422, 0.7633, 0.7067], ["N", 0.9583, 0.0163, 0.641], ["N", 0.3871, 0.1511, 0.3397], ["O", 0.5151, 0.1637, 0.4743], ["O", 0.4051, 0.0856, 0.5655], ["O", 0.9677, 0.73, 0.2929], ["O", 0.2609, 0.2768, 0.6166], ["O", 0.1943, 0.6947, 0.8045], ["O", 0.4736, 0.9524, 0.828], ["Al", 0.3184, 0.9612, 0.2545], ["N", 0.8592, 0.9712, 0.7683], ["Si", 0.9432, 0.5822, 0.4321], ["Si", 0.3064, 0.9089, 0.6977], ["O", 0.965, 0.8477, 0.7075], ["O", 0.1953, 0.2011, 0.7459], ["Al", 0.7793, 0.3702, 0.8336], ["Al", 0.0605, 0.1997, 0.3387], ["Al", 0.796, 0.8927, 0.83], ["Al", 0.8078, 0.6968, 0.2852], ["Si", 0.0983, 0.127, 0.445], ["Al", 0.0401, 0.6548, 0.8469], ["N", 0.7726, 0.9812, 0.5577], ["N", 0.4555, 0.3588, 0.2638], ["Si", 0.1508, 0.8883, 0.456], ["Si", 0.7728, 0.4269, 0.7426], ["O", 0.8352, 0.5905, 0.3945], ["O", 0.9187, 0.2009, 0.723], ["O", 0.4515, 0.4394, 0.3783], ["N", 0.2303, 0.0914, 0.8897], ["Si", 0.9308, 0.8533, 0.6442], ["Si", 0.6071, 0.7375, 0.3148], ["O", 0.3096, 0.4314, 0.6919], ["Al", 0.0794, 0.195, 0.6158], ["O", 0.9426, 0.0713, 0.4641], ["Si", 0.4628, 0.2069, 0.5277], ["O", 0.1002, 0.5316, 0.8708], ["O", 0.6181, 0.2741, 0.6237], ["O", 0.235, 0.2792, 0.3067], ["Si", 0.7224, 0.3917, 0.5881], ["O", 0.2706, 0.4952, 0.3753], ["O", 0.861, 0.3871, 0.5814], ["Al", 0.5663, 0.978, 0.7031], ["O", 0.1085, 0.8029, 0.8804], ["O", 0.421, 0.4473, 0.7781], ["Al", 0.5697, 0.2477, 0.3569], ["Al", 0.3696, 0.458, 0.3238], ["O", 0.6882, 0.6624, 0.3403], ["O", 0.2657, 0.011, 0.7247], ["O", 0.0319, 0.335, 0.3472], ["Al", 0.4341, 0.9917, 0.6074], ["N", 0.2196, 0.2987, 0.455], ["Si", 0.3864, 0.372, 0.6547], ["O", 0.519, 0.4629, 0.8585], ["O", 0.177, 0.9197, 0.3951], ["O", 0.6304, 0.3349, 0.5344], ["O", 0.6091, 0.5979, 0.5429], ["N", 0.6748, 0.4384, 0.7936], ["H", 0.0206, 0.0197, 0.2179], ["H", 0.1641, 0.7631, 0.1979], ["H", 0.6864, 0.0076, 0.2078], ["H", 0.4206, 0.3769, 0.2309], ["H", 0.3029, 0.145, 0.8616], ["H", 0.0669, 0.4716, 0.8993], ["H", 0.2783, 0.0661, 0.9161], ["H", 0.2065, 0.1561, 0.9068]]}, "structure_after_r2scan": {"lattice_angstrom": [[11.46, 0.0, 0.0], [-5.73, 9.924, 0.0], [0.0, 0.0, 26.41]], "sites_fractional": [["Mo", 0.0945, 0.5996, 0.0535], ["Se", 0.762, 0.267, 0.9907], ["Se", 0.7634, 0.2659, 0.117], ["Mo", 0.2623, 0.9332, 0.054], ["Se", 0.9278, 0.5999, 0.9911], ["Se", 0.9293, 0.5992, 0.1177], ["Mo", 0.0952, 0.1, 0.0549], ["Se", 0.7622, 0.7651, 0.991], ["Se", 0.7615, 0.7662, 0.1174], ["Mo", 0.2633, 0.4348, 0.0546], ["Se", 0.9297, 0.0992, 0.9905], ["Se", 0.9282, 0.1017, 0.1163], ["Mo", 0.4299, 0.766, 0.0535], ["Se", 0.0961, 0.433, 0.9912], ["Se", 0.0945, 0.433, 0.1167], ["Mo", 0.43, 0.2666, 0.0552], ["Se", 0.0925, 0.9312, 0.9926], ["Se", 0.0958, 0.9326, 0.1174], ["Mo", 0.5957, 0.5994, 0.0543], ["Se", 0.2637, 0.2684, 0.993], ["Se", 0.2625, 0.2676, 0.1179], ["Mo", 0.7631, 0.9329, 0.0537], ["Se", 0.4299, 0.5996, 0.9908], ["Se", 0.4298, 0.6007, 0.1173], ["Mo", 0.5967, 0.0996, 0.0541], ["Se", 0.2624, 0.7669, 0.9904], ["Se", 0.2623, 0.7651, 0.1152], ["Mo", 0.7628, 0.433, 0.0546], ["Se", 0.4307, 0.1008, 0.992], ["Se", 0.4296, 0.0983, 0.1177], ["Mo", 0.9277, 0.765, 0.0549], ["Se", 0.5959, 0.4324, 0.9916], ["Se", 0.5967, 0.4337, 0.1178], ["Mo", 0.9285, 0.2661, 0.0533], ["Se", 0.5967, 0.9333, 0.9906], ["Se", 0.596, 0.9321, 0.1164], ["O", 0.2995, 0.9136, 0.4783], ["N", 0.7187, 0.9822, 0.6751], ["Si", 0.2847, 0.1237, 0.7696], ["O", 0.1413, 0.0247, 0.4718], ["O", 0.9334, 0.9664, 0.2116], ["Al", 0.6718, 0.1561, 0.2628], ["O", 0.095, 0.4752, 0.5456], ["Si", 0.3526, 0.4427, 0.4252], ["O", 0.4077, 0.8582, 0.7312], ["Al", 0.2556, 0.3192, 0.5319], ["O", 0.8558, 0.5724, 0.71], ["Al", 0.9904, 0.7219, 0.7339], ["Si", 0.3212, 0.0005, 0.362], ["N", 0.9004, 0.4214, 0.7784], ["Si", 0.8523, 0.9986, 0.256], ["O", 0.6746, 0.05, 0.7616], ["O", 0.1008, 0.1231, 0.3838], ["Si", 0.922, 0.1231, 0.5203], ["Si", 0.7964, 0.9531, 0.6221], ["O", 0.2703, 0.8918, 0.315], ["O", 0.084, 0.5743, 0.6365], ["O", 0.7552, 0.8287, 0.2739], ["O", 0.1574, 0.6033, 0.313], ["N", 0.7726, 0.7844, 0.626], ["Al", 0.2188, 0.5571, 0.8183], ["O", 0.527, 0.7583, 0.528], ["Al", 0.1226, 0.7365, 0.6396], ["O", 0.0408, 0.3251, 0.6333], ["Al", 0.9433, 0.3929, 0.514], ["Al", 0.7883, 0.6162, 0.8275], ["O", 0.695, 0.7091, 0.8217], ["O", 0.0705, 0.5586, 0.4043], ["O", 0.5273, 0.5241, 0.633], ["Si", 0.643, 0.05, 0.826], ["O", 0.025, 0.8019, 0.6189], ["O", 0.2844, 0.094, 0.2493], ["Si", 0.6679, 0.6208, 0.6026], ["Si", 0.0387, 0.4438, 0.6028], ["Al", 0.6938, 0.3413, 0.4693], ["Si", 0.8117, 0.0537, 0.7296], ["O", 0.4638, 0.5669, 0.4592], ["Si", 0.2752, 0.3753, 0.7469], ["O", 0.6815, 0.2941, 0.7161], ["Si", 0.4844, 0.6028, 0.521], ["N", 0.4069, 0.2111, 0.8093], ["O", 0.2195, 0.8082, 0.2318], ["O", 0.7072, 0.968, 0.8518], ["O", 0.6007, 0.862, 0.3397], ["Al", 0.3778, 0.8101, 0.7977], ["O", 0.3946, 0.2911, 0.5208], ["O", 0.4811, 0.6233, 0.2948], ["Al", 0.1288, 0.7314, 0.2933], ["O", 0.955, 0.7101, 0.7991], ["N", 0.1697, 0.4149, 0.7774], ["O", 0.4039, 0.6649, 0.8196], ["O", 0.6706, 0.2978, 0.2393], ["N", 0.4838, 0.0611, 0.6751], ["O", 0.5411, 0.9439, 0.5839], ["N", 0.8701, 0.4622, 0.4726], ["O", 0.8631, 0.5359, 0.8677], ["Al", 0.5536, 0.9826, 0.3353], ["O", 0.6299, 0.3595, 0.4114], ["Al", 0.5156, 0.5984, 0.8231], ["O", 0.0428, 0.7427, 0.4589], ["O", 0.6651, 0.1634, 0.3328], ["Si", 0.6158, 0.9199, 0.5367], ["O", 0.3471, 0.4939, 0.5457], ["O", 0.7049, 0.2037, 0.8462], ["O", 0.4514, 0.9883, 0.3881], ["Si", 0.1313, 0.5028, 0.3609], ["Al", 0.6776, 0.5189, 0.3773], ["Al", 0.9995, 0.354, 0.7544], ["O", 0.6645, 0.4114, 0.3229], ["O", 0.9559, 0.0919, 0.2973], ["O", 0.7598, 0.5466, 0.6034], ["N", 0.4466, 0.2937, 0.6888], ["Al", 0.0268, 0.0082, 0.7467], ["N", 0.7504, 0.06, 0.2383], ["O", 0.5943, 0.9769, 0.4831], ["Al", 0.0832, 0.9275, 0.8601], ["N", 0.0754, 0.1965, 0.5473], ["Si", 0.6429, 0.4142, 0.2614], ["O", 0.9237, 0.9004, 0.8691], ["O", 0.8615, 0.2225, 0.5065], ["O", 0.1349, 0.0049, 0.7969], ["Si", 0.3449, 0.2183, 0.2898], ["O", 0.7333, 0.5676, 0.2438], ["Si", 0.5499, 0.2371, 0.678], ["Al", 0.4663, 0.998, 0.4616], ["O", 0.5009, 0.0085, 0.2692], ["O", 0.2925, 0.8681, 0.6361], ["Si", 0.5095, 0.3748, 0.8089], ["O", 0.1523, 0.7729, 0.7076], ["N", 0.9688, 0.0265, 0.6416], ["N", 0.403, 0.1617, 0.3392], ["O", 0.5284, 0.173, 0.4751], ["O", 0.4144, 0.0974, 0.5665], ["O", 0.9841, 0.739, 0.2912], ["O", 0.2728, 0.2886, 0.6136], ["O", 0.2025, 0.7006, 0.8047], ["O", 0.4805, 0.9582, 0.8285], ["Al", 0.3352, 0.9728, 0.2555], ["N", 0.8703, 0.9816, 0.7691], ["Si", 0.9562, 0.5918, 0.4321], ["Si", 0.3167, 0.9172, 0.6983], ["O", 0.978, 0.8604, 0.7082], ["O", 0.2017, 0.2019, 0.7458], ["Al", 0.7864, 0.3761, 0.8336], ["Al", 0.0755, 0.2105, 0.3371], ["Al", 0.8031, 0.8984, 0.8298], ["Al", 0.8231, 0.7045, 0.2851], ["Si", 0.1078, 0.138, 0.4448], ["Al", 0.0476, 0.6581, 0.847], ["N", 0.7837, 0.9919, 0.558], ["N", 0.4724, 0.3659, 0.2622], ["Si", 0.1621, 0.8997, 0.4557], ["Si", 0.7813, 0.4356, 0.7429], ["O", 0.849, 0.5993, 0.3938], ["O", 0.9259, 0.2081, 0.7226], ["O", 0.4652, 0.449, 0.3791], ["N", 0.232, 0.0871, 0.8912], ["Si", 0.9417, 0.8637, 0.6449], ["Si", 0.6217, 0.7455, 0.3149], ["O", 0.3137, 0.4335, 0.6911], ["Al", 0.0893, 0.2043, 0.6151], ["O", 0.9517, 0.083, 0.4634], ["Si", 0.4755, 0.2175, 0.528], ["O", 0.1081, 0.5352, 0.8702], ["O", 0.6318, 0.2803, 0.624], ["O", 0.2518, 0.2911, 0.3064], ["Si", 0.7336, 0.4005, 0.5889], ["O", 0.2841, 0.5054, 0.3759], ["O", 0.8731, 0.3975, 0.582], ["Al", 0.5751, 0.9852, 0.7031], ["O", 0.1133, 0.8038, 0.8821], ["O", 0.4288, 0.4516, 0.777], ["Al", 0.5859, 0.2556, 0.3572], ["Al", 0.3825, 0.4687, 0.3252], ["O", 0.7022, 0.6697, 0.34], ["O", 0.28, 0.0188, 0.7279], ["O", 0.0471, 0.346, 0.3455], ["Al", 0.443, 0.001, 0.6075], ["N", 0.2305, 0.3083, 0.4553], ["Si", 0.3963, 0.3814, 0.6533], ["O", 0.5234, 0.4705, 0.8587], ["O", 0.1904, 0.9316, 0.3949], ["O", 0.6436, 0.3448, 0.5349], ["O", 0.6207, 0.6065, 0.5433], ["N", 0.6821, 0.4449, 0.7943], ["H", 0.0302, 0.0164, 0.215], ["H", 0.2076, 0.7711, 0.1981], ["H", 0.6842, 0.9989, 0.2113], ["H", 0.4386, 0.3884, 0.2301], ["H", 0.3081, 0.1424, 0.8644], ["H", 0.0731, 0.4727, 0.898], ["H", 0.2754, 0.0575, 0.9181], ["H", 0.2091, 0.1529, 0.908]]}, "definitions": "The barrier for holes is the channel's valence edge less the insulator's, and that for electrons is the insulator's conduction edge less the channel's. By our own rule, the glass's valence edge passes over one filled level for every 20 anions, which in oxides usually puts it 0.2 to 0.7 eV under the highest, and with nitrogen can put it further. Its conduction edge passes over up to as many empty levels that are spread over fewer than ten atoms.", "run_times": ["r²SCAN and HSE06 on the channel in our DFT code, 2 runs (3 to 12 atoms): 10 to 58 s each on 16 vCPUs (AMD EPYC).", "melt, quench and vibrations of the glass with PET-MAD, 6 runs (124 atoms): 2,225 to 3,241 s each on 4 vCPUs (AMD EPYC).", "r²SCAN relaxation of the glass in our DFT code, 6 runs (124 atoms): 115 to 308 s each on 16 vCPUs (AMD EPYC, Intel Xeon).", "levels of the glass in our DFT code, once with HSE06 and twice with dielectric-dependent PBE0, 6 runs (124 atoms): 202 to 381 s each on 16 vCPUs (AMD EPYC, Intel Xeon).", "melt and quench of the film with PET-MAD, 16 runs (157 atoms): 2,456 to 3,215 s each on 4 vCPUs (AMD EPYC).", "relaxation of the sheet on the film with PET-MAD and D3, 16 runs (193 atoms): 375 to 791 s each on 4 vCPUs (AMD EPYC).", "r²SCAN+rVV10 relaxation of the stack in our DFT code, 16 runs (193 atoms): 83 to 189 s each on 16 vCPUs (AMD EPYC, Intel Xeon)."]}